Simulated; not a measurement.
{"fragment": "N", "formula": "N", "covered_by": "N*, 11 in the cell, or 9.9 a nm²", "face": "CoSi₂(111)", "about": "Part of a network of reactions for the thermal atomic layer deposition of CoSi2 on itself. The slab was cut from the crystal at rev-vdW-DF2's lattice (a = 5.349 Å), and is 10.7 Å thick, with its lowest 50% of atoms held and Si outermost. In rev-vdW-DF2 it had the lowest surface energy of 18 endings of 9 low-index faces that aren't polar, each in its smallest cell, at chemical potentials midway between those of the film's equilibria with its two neighbouring solids. In rev-vdW-DF2's tests of this slab with Cl, CO and an adatom, a finer k-mesh than the energies' moved an energy of adsorption by up to 0.02 eV (1.6%), a wider cell (where the site was the same) by 0.01 eV (1.2%), and more held layers by 0.09 eV (7.5%), where the percentages are of those energies' mean size.", "method": "Plane-wave PAW DFT in our DFT code. rev-vdW-DF2 made the structures and vibrations, from starts that learned potentials proposed, and r²SCAN+rVV10, optB88-vdW and RPBE are single points on those structures. optB88-vdW is close kin to rev-vdW-DF2, so their agreement shows little. RPBE has no dispersion, so it binds large fragments too weakly, to the slab and to each other. A star marks what is adsorbed. Energies are electronic, with no zero-point energy unless they say so. PET-MAD ran with D3 dispersion. The slab is Co36Si72, with its lowest 54 atoms held, in a cell of 1.12 nm² by 25 Å, with a dipole correction. Its k-mesh is 2×2 shifted for structures and 3×3 shifted for energies, which are extrapolated from a Gaussian smearing of 0.2 eV. Each energy had a search for lower electronic states. rev-vdW-DF2's also tested for a magnet, and the other methods have spin only where it found one. In a bond or a structure the slab's atoms are marked (s) and the layer's (l), and z is from the slab's highest atom under the layer alone. Atoms count as bonded within 1.22 times the sum of their covalent radii plus 0.1 Å, and hollows of different stacking aren't told apart. Wavenumbers are with the slab held still, so by the reduced mass the stretch of a bond to one of its atoms is too low, by up to about half where that atom is much the lighter. The layer is held still too, so the stretch of a heavy atom's bond to one of its light atoms can be several times too low. The layer's copies are spectators, and whatever the equation names is added to them. Every structure has that same count, which stay whole on the slab but are arranged anew, and its energy is taken against the layer alone, as its own search arranged it, which needn't be the lowest way. What is added can squeeze the spectators into the rest of a small cell, which can cost more than on a wide face at this coverage. Only a metal atom that is added, bare or in a complex, may bond to spectators, and not if one of its ligands is their like. Any other bond to one counts as another species, and so as another step. Whether such a layer would form, or last at a process's temperature, isn't tested here.", "the_layer_alone_in_rev-vdW-DF2": {"copies_by_their_bonds": {"N to 1 Co and 2 Si": 6, "N to 1 Co and 3 Si": 3, "N to 2 Co and 2 Si": 1, "N to 3 Si": 1}, "copies_under_a_slab_atom": 2, "it_rebuilds_the_face": "It moves atoms of the slab by up to about 1.6 Å."}, "known_errors": ["Against 9 binding energies of H, O and small molecules on Ru, Rh and Ir, derived from measurements, the mean absolute error was 0.33 eV (29% of the mean size) in rev-vdW-DF2, 0.49 (43%) in r²SCAN+rVV10, 0.33 (29%) in optB88-vdW and 0.29 (25%) in RPBE. In rev-vdW-DF2, all of them were too strong. RPBE's error is mostly that of NH₃ and two alkanes, which it binds too weakly or not at all. In rev-vdW-DF2, 7 differences between them of over 0.2 eV (0.61 on average) were 25% off, and 100% had the right sign. So rev-vdW-DF2 missed our pass mark (0.2 eV and 25%, with differences under 50% off and 85% right in sign). Trends between faces are barely tested. No measured case had a halogen, a precursor or a large ligand, or was on Mo or a compound.", "That check is of clean faces. Among spectators only two values were checked, water's binding among O on Ru and CO's barrier to burning among O on Rh (with 0.44 of a layer, against the measured 0.5), and the mean absolute error was 0.18 eV (20% of the mean size) in rev-vdW-DF2, 0.33 (37%) in r²SCAN+rVV10, 0.18 (21%) in optB88-vdW and 0.27 (30%) in RPBE. These are too few for a pass.", "A lower arrangement may exist. A fragment that is no step's reactant has seldom had such a start.", "Of 161 random states and tops on covered faces, a search twice as long from another seed found one lower by over 0.1 eV for 29 (18%), by 1.12 eV at most, and only a higher one for 25. It found one for 1 of the 2 that had none.", "In 14 random cases with no spin in the narrower cells, VASP's r²SCAN+rVV10 gave the saddles' heights over their two ends within 0.008 eV of this program's on average (1.0% of their mean size), and 0.04 eV at worst."], "search": "The learned potential PET-MAD relaxed 121 starts, and then 64 changes to the lowest. Some were set aside, as one of the slab's atoms left its site (17 starts); it bonded to a spectator (12 starts); two spectators came within bonding distance (8 starts). Another learned potential relaxed the lowest again. DFT relaxed 5 of the proposed structures.", "reaction": "NH3(g) → N* + 1.5 H2(g)", "its_energy_eV": {"covered": {"rev-vdW-DF2": 0.2, "r²SCAN+rVV10": -0.07, "optB88-vdW": 0.12, "RPBE": 0.6, "range": "0.67 eV, 271% of their mean size (0.27 eV without RPBE)", "signs": "differ"}, "clean": {"rev-vdW-DF2": 1.24, "r²SCAN+rVV10": 1.27, "optB88-vdW": 1.15, "RPBE": 1.77}}, "rise_from_the_clean_face_eV": {"rev-vdW-DF2": -1.04, "r²SCAN+rVV10": -1.33, "optB88-vdW": -1.03, "RPBE": -1.17, "range": "0.30 eV, 26% of their mean size (0.30 eV without RPBE)", "signs": "agree"}, "in_rev-vdW-DF2": {"bonded": "N to 1 Co and 2 Si", "bonded_on_the_clean_face": "N to 2 Co and 2 Si", "bonds_to_the_slab_Å": {"N1–Si(s)": [1.7, 1.72], "N1–Co(s)": [2.1]}, "bader_charge_e": -2.03, "work_function_eV": {"the_layer_alone": 5.03, "with_it": 5.02}, "moment_of_the_cell_μB": {"the_layer_alone": 0.5, "with_it": 0.61}, "wavenumbers_cm-1": "362 515 823", "to_the_nearest_spectators_Å": ["N1–N(l) 2.92", "N1–N(l) 2.97", "N1–N(l) 3.00"], "structure_Å": "N1 0.00 0.00 0.20; Co(s) -0.32 1.16 -1.52; Si(s) -1.67 -0.34 -0.06; Si(s) 1.20 -1.08 -0.34; N(l) 1.02 -2.72 0.44; N(l) -2.06 -2.13 0.37; N(l) 1.01 2.52 -1.08"}, "notes_on_the_results": {"doubts": ["N*, with the layer, moves an atom of the slab by about 2.12 Å, so it doesn't simply lie on the face as that was cut.", "N* on the clean face moves an atom of the slab by 0.81 Å, so it doesn't simply lie on the face as that was cut."]}, "run_times": ["a search for a fragment's layers with the learned potential PET-MAD (126 atoms): 3,873 s on 16 vCPUs (AMD EPYC).", "anneals by molecular dynamics, and relaxations with a learned potential, and not DFT (119 atoms): 107 s on one shared H100.", "relaxations with a learned potential, and not DFT, 2 runs (119 to 120 atoms): 2 s each on one shared H100.", "rev-vdW-DF2 relaxation of a slab in our DFT code, 10 runs (119 to 120 atoms): 79 to 205 s each on 16 vCPUs (AMD EPYC, Intel Xeon).", "rev-vdW-DF2 single point on a slab in our DFT code, with a search for lower electronic states, 4 runs (119 to 120 atoms): 58 to 705 s each on 16 vCPUs (AMD EPYC, Intel Xeon).", "a search for a fragment's poses with the learned potential PET-MAD (109 atoms): 105 s on 16 vCPUs (AMD EPYC).", "a search for a fragment's poses among spectators with the learned potential PET-MAD (120 atoms): 1,224 s on 16 vCPUs (Intel Xeon).", "r²SCAN+rVV10 single point on a slab in our DFT code, with a search for lower electronic states, 2 runs (119 to 120 atoms): 945 to 2,066 s each on 32 vCPUs (AMD EPYC, Intel Xeon).", "optB88-vdW single point on a slab in our DFT code, with a search for lower electronic states, 2 runs (119 to 120 atoms): 213 to 294 s each on 32 vCPUs (AMD EPYC).", "RPBE single point on a slab in our DFT code, with a search for lower electronic states, 2 runs (119 to 120 atoms): 264 to 297 s each on 32 vCPUs (AMD EPYC).", "rev-vdW-DF2 force constants of an adsorbate by finite differences in our DFT code (120 atoms): 176 s on 16 vCPUs (Intel Xeon)."]}